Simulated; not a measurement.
{"formula": "BPSe4", "space_group": "I-4", "property": "Seebeck coefficient against doping and temperature", "of": {"carriers": "holes"}, "method": {"name": "Boltzmann equation at a constant relaxation time, on HSE06's bands with spin–orbit coupling, as our own script fitted them to its levels and r²SCAN's", "program": "The DFT code and BoltzTraP2 26.3.1", "known_error": "In our only tests with gaps over 1 eV in r²SCAN, on three oxides and TiCoSb, whose gaps reach 2.2 eV, it fell short of all 14 measured coefficients, typically by a third."}, "notes": ["Each mass is that of one parabolic band with as many holes and the same conductivity or Seebeck coefficient.", "The values without an axis are for grains of all orientations side by side.", "While one sign of carrier conducts, the coefficient depends on how the relaxation time changes with energy, and not on its length. The second set of values has scattering in proportion to the density of states, which in doped crystals missed measurements by more, nearly always falling short, and sometimes had the wrong sign.", "Doping only moves the Fermi level in the static crystal's bands, which is crude at 10²¹ per cm³. Phonon drag and polarons are left out, and whether the crystal can be so doped or so heated isn't calculated.", "The remaining notes are on the crystal's structure and ground state.", "The gap in r²SCAN is typically 20 to 30% too narrow, by our tests."], "structure": {"cell": {"a": 5.707, "c": 8.546}, "sites": [["B", "2a", 0, 0, 0], ["P", "2c", 0, 0.5, 0.25], ["Se", "8g", 0.2113, 0.234, 0.1181]], "relaxed_in": "r²SCAN", "starting_structure": "a calculated one from the Open Quantum Materials Database"}, "values": {"net_doping_per_cm3": [1e+18, 1e+19, 1e+20, 1e+21], "seebeck_coefficient_microvolt_per_K": {"300 K": [405, 214, 73, 55], "600 K": [507, 312, 146, 95], "900 K": [594, 398, 223, 126]}, "seebeck_coefficient_with_scattering_by_density_of_states_microvolt_per_K": {"300 K": [358, 166, 33, -29], "600 K": [440, 245, 72, -35], "900 K": [500, 303, 118, -16]}, "seebeck_coefficient_by_axis_microvolt_per_K": {"a": {"300 K": [418, 226, 80, 61], "600 K": [523, 328, 161, 107], "900 K": [615, 419, 243, 139]}, "c": {"300 K": [393, 203, 64, 43], "600 K": [489, 294, 127, 69], "900 K": [565, 369, 192, 94]}}, "conductivity_over_relaxation_time_1e18_per_ohm_m_s": {"300 K": [0.053, 0.53, 4.8, 28], "600 K": [0.048, 0.47, 4.3, 25], "900 K": [0.039, 0.38, 3.5, 22]}, "conductivity_over_relaxation_time_by_axis_1e18_per_ohm_m_s": {"a": {"300 K": [0.039, 0.39, 4.0, 29], "600 K": [0.039, 0.39, 3.7, 27], "900 K": [0.034, 0.34, 3.2, 23]}, "c": {"300 K": [0.083, 0.8, 6.2, 26], "600 K": [0.067, 0.65, 5.3, 23], "900 K": [0.048, 0.47, 4.0, 19]}}, "undoped_seebeck_coefficient_microvolt_per_K": {"900 K": 198}, "undoped_seebeck_coefficient_with_scattering_by_density_of_states_microvolt_per_K": {"900 K": 566}, "undoped_seebeck_coefficient_by_axis_microvolt_per_K": {"a": {"900 K": 244}, "c": {"900 K": 138}}, "undoped_conductivity_over_relaxation_time_1e18_per_ohm_m_s": {"900 K": 2.3e-05}, "undoped_conductivity_over_relaxation_time_by_axis_1e18_per_ohm_m_s": {"a": {"900 K": 1.9e-05}, "c": {"900 K": 2.9e-05}}, "undoped_carriers_of_each_sign_per_cm3": {"900 K": 340000000000000.0}, "fermi_level_below_the_valence_band_top_eV": {"300 K": [-0.06, 0.01, 0.14, 0.39], "600 K": [-0.18, -0.05, 0.11, 0.35], "900 K": [-0.33, -0.15, 0.05, 0.31]}, "conductivity_mass_in_electron_masses": {"300 K": [0.53, 0.53, 0.59, 1.0], "600 K": [0.59, 0.59, 0.66, 1.1], "900 K": [0.73, 0.74, 0.81, 1.3]}, "seebeck_mass_in_electron_masses": {"300 K": [0.5, 0.5, 0.54, 1.9], "600 K": [0.56, 0.56, 0.64, 1.7], "900 K": [0.73, 0.74, 0.84, 1.6]}, "highest_power_factor_over_relaxation_time_1e10_W_per_m_K2_s": {"300 K": 8.6, "600 K": 23, "900 K": 35}, "doping_at_that_power_factor_per_cm3": {"300 K": 1e+21, "600 K": 1e+21, "900 K": 1e+21}, "seebeck_coefficient_at_that_power_factor_microvolt_per_K": {"300 K": 55, "600 K": 95, "900 K": 126}, "with_a_coefficient_of_at_least_100_microvolt_per_K": {"highest_power_factor_over_relaxation_time_1e10_W_per_m_K2_s": {"300 K": 2.9, "600 K": 19}, "doping_at_that_power_factor_per_cm3": {"300 K": 4e+19, "600 K": 7e+20}, "seebeck_coefficient_at_that_power_factor_microvolt_per_K": {"300 K": 124, "600 K": 100}}, "gap_of_these_bands_eV": 1.95}, "ground_state": {"method": "r²SCAN", "program": "dft", "energy_above_hull_meV_per_atom": 22, "magnetic_order": "none"}, "notes_on_the_results": {"notes": ["The bands are r²SCAN's, corrected by a fit to HSE06's own levels at 44 k-points. Near the edges the fit misses a point that is left out of it by about 2 meV, on average.", "The bands have a gap of 1.95 eV, against a gap of 1.46 eV in r²SCAN with spin–orbit coupling.", "Within 0.3 eV of their top, the valence bands have maxima at Γ (one valley).", "The sums count the calculated bands' states within 1.2 eV of the band edges, with BoltzTraP2's limit on the Fermi function's argument (fd._FD_XMAX) set to 60. For the second set, our script finds the mean squared velocity at each energy in bins of 0.005 meV, on up to eight randomly shifted k-meshes.", "BoltzTraP2 interpolated the bands from 183 k-points that symmetry leaves distinct, and misses further points near the edges by about 1 meV. As a check, the sums were repeated with those further points in the interpolation, with other random shifts. That changes the given tables of Seebeck coefficients and conductivities by 5% or less, with a coefficient's size taken as at least 86 μV/K and at most 500.", "The undoped values hang on the gap, and the coefficient above all on the assumption that electrons and holes have the same relaxation time. At 900 K they hold only for a perfect crystal, since a real one's defects can outnumber so few carriers. At 300 and 600 K so few carriers cross the gap that they aren't given.", "The highest power factor is sought among the dopings of 10¹⁷ to 10²¹ per cm³ that give the coefficient the carriers' own sign, and leave the Fermi level within 0.5 eV of the gap. At 300, 600 and 900 K it is still rising at one of those limits. At 300 and 600 K its coefficient is under 100 μV/K in size, so the carriers' own conduction of heat would leave a poor thermoelectric."]}, "run_times": {"this_property": ["r²SCAN+SOC single point with band energies, 3 runs (6 atoms, 4×4×4 k-mesh): from 9 s (bands at 100 k-points) to 18 s (bands at 55 k-points) on 16 vCPUs, summing to 45 s.", "r²SCAN+SOC single point with band energies, 3 runs (6 atoms, 4×4×4 k-mesh): from 17 s (bands at 14 k-points) to 20 s (bands at 4 k-points) on 4 vCPUs (Intel Xeon), summing to 55 s.", "Gaussian-process model of a hybrid's correction to the bands, 3 runs: 1 s each on 4 vCPUs (AMD EPYC), summing to 3 s.", "HSE06+SOC single point with band energies, 2 runs (6 atoms, 4×4×4 k-mesh, light settings): 50 s (bands at 18 k-points) and 2.1 min (bands at 12 k-points) on 16 vCPUs.", "BoltzTraP2, band interpolation and Boltzmann transport, 2 runs (6 atoms, 12 bands): 19 s (223 irreducible k-points) and 20 s (183 irreducible k-points) on 4 vCPUs (AMD EPYC).", "BoltzTraP2, band interpolation and search for valleys (6 atoms, 12 bands, 183 irreducible k-points): 2 s on 4 vCPUs (AMD EPYC).", "Together these used 66 vCPU-minutes."]}}